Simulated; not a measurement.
{"formula": "Ba2CmWO6", "space_group": "C2/m", "property": "band gap", "method": {"name": "HSE06, without phonons or spin–orbit coupling", "program": "dft", "known_error": "We have no test on such magnets, and in our tests on four magnetic dioxides of actinides HSE06 missed the measured gap by 0.3 eV on average."}, "notes": ["Whether the gap is direct is judged in the zone of the magnetic cell, which is twice as large as the crystal's primitive cell and folds its bands.", "Spin–orbit coupling, which is left out, may change this gap.", "An atomic sphere holds only a third to three quarters of a 4d or 5d ion's spin.", "The remaining notes are on the crystal's structure and ground state.", "Nearly all the compounds of Cm from which the hull is built are copies of like elements' compounds, so a missing competing phase is likelier than usual.", "The gap in r²SCAN+U may be too narrow, but a U on Mo or W can also open a gap in a crystal that is really a metal.", "The magnetic orders were compared without spin–orbit coupling, which is strong on W, and can change which is lowest.", "r²SCAN+U can choose the wrong magnetic order, or give one to a crystal that really has none.", "With a U, an order of the d orbitals can distort a crystal far more than it really does."], "caution": "Some of these results are doubtful; see the notes after them.", "structure": {"cell": {"a": 10.347, "b": 6.067, "c": 6.099, "beta": 125.71}, "sites": [["Ba", "4i", 0.2486, 0, 0.7424], ["Cm", "2a", 0, 0, 0], ["W", "2d", 0, 0.5, 0.5], ["O", "4i", 0.2751, 0, 0.2201], ["O", "8j", 0.03, 0.2651, 0.2977]], "relaxed_in": "r²SCAN+U (U = 3 eV on W)", "starting_structure": "a guess, made by putting other elements into another crystal's structure, with its cell estimated from like compounds, by learned potentials and a fit to DFT's volumes"}, "values": {"band_gap_eV": 0.79, "gap_type": "indirect, but nearly direct", "least_direct_gap_eV": 0.8, "band_gap_with_spin_orbit_eV": null, "sizes_of_the_largest_moments_within_atomic_spheres_μB": {"Cm": 6.34, "W": 0.41}}, "ground_state": {"method": "r²SCAN+U", "program": "dft", "energy_above_hull_meV_per_atom": 10, "band_gap_eV": 0.94, "band_gap_with_spin_orbit_eV": 0.98, "magnetic_order": "antiferromagnetic"}, "notes_on_the_results": {"notes": ["HSE06 can hold up moments and open a false gap in a compound of a 4d or 5d metal that is really a metal, as many ruthenates and molybdates are.", "HSE06 with spin–orbit coupling isn't set up here for magnets. The change that the coupling makes in r²SCAN+U would leave a gap of 0.82 eV, but what it does to this partly filled shell there needn't hold in HSE06.", "The remaining notes are on the crystal's structure and ground state.", "The crystal's relaxation began in space group Fm-3m with 10 atoms in the primitive cell, and didn't keep that symmetry.", "The lowest calculated mixture of competing phases rests on the fitted energy of W, with which that metal's compounds are usually off by 0.1 eV for each of its atoms, and seldom by over 0.3. Alloys and other metal-rich compounds of W are left out in r²SCAN+U, and one of them might lower the mixture."]}, "run_times": {"this_property": ["HSE06 single point with band energies, 2 runs (20 atoms, 24 k-points, bands at 3 k-points, spin-polarised): 3.8 to 7.9 min each on 16 vCPUs.", "PBEsol+U single point, 2 runs (20 atoms, 8 k-points, spin-polarised): 26 to 30 s each on 4 vCPUs (Intel Xeon).", "PBEsol+U search for the lowest filling of the orbitals (20 atoms, 8 k-points, spin-polarised, light settings): 2.2 min on 4 vCPUs (Intel Xeon).", "Together these used 3.3 vCPU-hours."]}}